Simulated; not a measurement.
{"formula": "B3N3Cl6", "space_group": "R3", "property": "orbital make-up of the electronic states", "method": {"name": "r²SCAN+rVV10, with Löwdin's projections of the states", "program": "our DFT code", "known_error": "In our tests on 61 crystals, our DFT code and VASP agreed within 0.05 eV on a centre and 1 point on a share nine times in ten, but another choice of orbitals often changes a share by 10 to 60% of itself, and typically moves a centre by 0.1 eV, or by 0.3 for an early metal's d and 0.7 for a metal's p."}, "notes": ["Our DFT code projects the states on free atoms' orbitals, made orthogonal by Löwdin's method, and our own script averages over energy, so counts and shares are approximate.", "A shell's centre is the mean energy of the middle 80% of its filled states, over all its element's atoms, and its marks are the means around their 10% and 90% points. Its count includes its share of the bonds, so a formally empty shell has one too.", "What a shell has below the lowest energy that is counted, as in the 2s bands of N, O and F, is left out, so its count can be short.", "Energies are from the valence-band top, and states are counted down to −12 eV. A shell may have gaps between its marks, so its centre is a mean and needn't be a level. Weight in a distant band can pull a mark far out, and the centre too.", "The shares of the highest filled and the lowest empty state are means over any states that are degenerate with them. Those within 0.3 eV can differ, since a flatter band nearby can outweigh that state.", "The rest of the states lies in shells that aren't named, such as most elements' outer s, or in no orbital, as between the atoms.", "The remaining notes are on the crystal's structure and ground state.", "In a crystal of molecules, the gap in r²SCAN+rVV10 was typically 35 to 45% narrower than by G₀W₀ in our tests."], "values": {"filled_shells": {"B 2p": {"electrons_per_atom": 1.3, "centre_eV": -4.85, "lower_mark_eV": -7.7, "upper_mark_eV": -1.4}, "N 2p": {"electrons_per_atom": 3.7, "centre_eV": -5.2, "lower_mark_eV": -8.5, "upper_mark_eV": -0.5}, "Cl 3p": {"electrons_per_atom": 5.0, "centre_eV": -2.73, "lower_mark_eV": -6.0, "upper_mark_eV": -0.9}}, "shares_within_0.3_eV_of_the_valence_band_top_percent": {"Cl 3p": 51, "N 2p": 43, "B 2p": 5, "the rest": 1}, "shares_within_0.3_eV_of_the_conduction_band_bottom_percent": {"Cl 3p": 51, "N 2p": 19, "B 2p": 4, "the rest": 27}, "shares_of_the_highest_filled_state_percent": {"Cl 3p": 50, "N 2p": 45, "B 2p": 3, "the rest": 1}, "shares_of_the_lowest_empty_state_percent": {"Cl 3p": 49, "N 2p": 18, "B 2p": 5, "the rest": 28}}, "structure": {"cell": {"a": 8.767, "c": 9.835}, "sites": [["B", "9b", 0.0657, 0.8755, 0], ["N", "9b", 0.1821, 0.063, 0.9993], ["Cl", "9b", 0.0674, 0.263, 0.6651], ["Cl", "9b", 0.1423, 0.7266, 0.0046]], "relaxed_in": "r²SCAN+rVV10", "starting_structure": "a measured one from the Crystallography Open Database"}, "ground_state": {"method": "r²SCAN+rVV10", "program": "our DFT code", "energy_above_hull_meV_per_atom": 309, "magnetic_order": "none"}, "notes_on_the_results": {"notes": ["The remaining notes are on the crystal's structure and ground state.", "Its volume ends 6% smaller than in the measured structure from which it began. The calculation leaves out thermal and zero-point expansion."]}, "run_times": {"this_property": ["Our DFT code, r²SCAN+rVV10 single point with density of states (12 atoms, 4×4×4 k-mesh, 9×9×9 k-mesh for the density of states): 31 s on 16 vCPUs (Intel Xeon)."]}}